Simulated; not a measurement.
{"material": "amorphous La₂O₃", "defect": "Ru in place of La", "method": "These results are calculated by density functional theory, in the hybrid HSE06 unless a key names another functional. The film is modelled by 6 periodic cells, with no surface, which were chosen from 9 for a low energy and a wide gap. First the learned potential PET-MAD-S 1.6 quenched them from the melt at about 400 K/ps, with springs to keep hot anions from pairing. r²SCAN then aged each by keeping whichever of over 100 local disturbances lowered it, and r²SCAN+rVV10 relaxed it to zero stress. Plain r²SCAN then relaxed its atoms once more. Each site is a random La atom of a cell. The film only relaxes about the defect, and isn't melted or annealed with it, so an impurity that was there during growth may be bonded otherwise. Our plane-wave PAW DFT code relaxed each charge at fixed volume and spin, first in r²SCAN (500 eV) from distorted starts and from the neighbouring charges' structures, and then in HSE06 (450 eV) from the best of those, at Γ. Spin–orbit coupling and zero-point motion are left out. Charged cells have Kumagai and Oba's correction, and vertical levels that of Gake et al., both in our own code, with the film's dielectric constants from perturbation theory in r²SCAN, at Γ in one to three of its cells.", "known_error": "In our tests, mostly on vacancies, H and main-group guests in oxides and nitrides, a site's thermodynamic level in HSE06 moved by 0.05 eV in VASP at the same structures (root mean square), by 0.2 in a cell four times as large, and by 0.2 with 60% more starts, which moved a mean of six sites by 0.1. Most hardly moved, and a few by 1 eV or more. Those starts moved HSE06's vertical levels by 0.4 eV, and formation energies in both HSE06 and r²SCAN by 0.2, apart from two sites in Si₃N₄. Where we compared them, HSE06's gaps of such cells lay from about 1.5 eV under measured ones (SiO₂ and AlN) to about 1 over (Nb₂O₅), so whether a level near an edge is in a real film's gap isn't settled.", "check_against_measurements": "In HSE06, eleven vertical levels in amorphous oxides were 0.9 eV from measured absorption, photoemission and detrapping energies (root mean square), which misses our bar of 0.6, though an absorption also has the attraction that these leave out. The error in a change was 1.2 eV, against 2.1 for predicting none. HSE06's thermodynamic levels in two silicate glasses failed against redox potentials in melts: under 80% of pairs were in order, and changes were worse than predicting none. A melt compensates each charge and these cells don't, and the errors follow the defect's charge, by about 1 eV for each unit.", "definitions": "A level is the Fermi level at which two relaxed charges are equal in energy, whatever barrier lies between them. A vertical level keeps the atoms of its first charge, and has no attraction between electron and hole. Each method's edges are its own highest filled and lowest empty levels of the same cell with nothing added. They can be tail states, and they and the film's own traps can lie on the miscoordinated atoms that a fast quench leaves. U is the level at which a charge gains an electron less that at which it loses one. It is given only at sites where every carrier is on or beside the defect, and the spin on the Ru changes in both steps with no bond between anions made or broken, so its mean needn't be the difference of the mean levels. A carrier counts as spread if under about half of it lies in a sphere of 15 atoms' volume. So small a cell can't hold a shallow, hydrogen-like state. A state with no unpaired electron is spin-restricted. Each method has its own state of each charge, which is the lowest that it found, except that one with a spread carrier has to be 0.7 eV lower to count, and one with a carrier trapped elsewhere 0.5 eV. Charges that weren't tried can be lower, as the film itself can trap further carriers. A bond is any contact within 0.45 Å of the covalent radii's sum that no third atom bridges at over 80°. Formation energies have the Fermi level at the method's own valence edge, and exchange atoms with hcp Ru and double hcp La. They leave out what the glass itself gained, where undoing the defect shows a gain. If the Ru held all the change, its formal valence would be the charge plus 3. An atom's spin or share is that in its Voronoi cell.", "charges_tried": ["+3", "+2", "+1", "0", "−1"], "site": "1 of 6", "place_angstrom": [8.21, 11.82, 6.51], "bonds_of_the_La_that_was_there_in_r2scan": "O at 2.32, O at 2.33, O at 2.38, O at 2.44, O at 2.46, O at 2.72 Å", "the_host_cells_atoms_by_number_of_bonds_in_r2scan": {"La": {"5": 2, "6": 22, "7": 17, "8": 1}, "O": {"3": 2, "4": 44, "5": 15, "6": 2}}, "structure_before_relaxing_made_from_the_r2scan_host": {"lattice_angstrom": [[12.027, 0.23, 0.23], [0.225, 12.414, -0.317], [0.245, -0.328, 12.133]], "positions_angstrom": {"La1": [6.06, 0.1, 10.28], "La2": [2.31, 11.12, 9.7], "La3": [4.23, 10.18, 3.52], "La4": [5.82, 3.58, 11.82], "La5": [10.24, 11.91, 10.28], "La6": [8.06, 4.83, 2.61], "La7": [2.68, 5.59, 10.48], "La8": [1.64, 2.22, 10.28], "La9": [10.46, 7.85, 5.32], "La10": [8.44, 8.94, 8.68], "La11": [3.69, 0.41, 1.14], "La12": [8.68, 6.9, 11.78], "La13": [6.08, 7.59, 5.55], "La14": [1.89, 1.33, 4.78], "La15": [4.69, 2.47, 7.89], "La16": [1.86, 6.72, 3.96], "La17": [10.92, 2.04, 8.06], "La18": [7.89, 3.05, 5.91], "La19": [10.48, 9.98, 0.78], "La20": [12.02, 8.44, 9.94], "La21": [5.65, 0.74, 4.33], "La22": [10.21, 0.74, 4.25], "La23": [6.44, 10.21, 0.36], "La24": [6.69, 5.4, 8.74], "La25": [4.8, 11.11, 6.89], "La26": [12.77, 10.44, 3.64], "La27": [10.15, 3.08, 11.61], "La28": [5.02, 7.0, 1.94], "La29": [11.16, 4.2, 4.68], "La30": [8.05, 9.98, 3.64], "La31": [2.45, 8.18, 7.1], "La32": [12.13, 0.87, 1.32], "La33": [2.09, 3.74, 1.67], "La34": [11.43, 6.48, 1.63], "La35": [10.75, 5.68, 8.29], "La36": [7.64, 1.15, 1.41], "La37": [1.79, 4.49, 6.97], "La38": [4.96, 8.41, 9.93], "La39": [-0.36, 10.62, 6.63], "La40": [4.68, 4.27, 4.52], "La41": [2.13, 8.89, 0.52], "O42": [6.67, 15.31, 3.55], "O43": [10.18, 0.83, 12.66], "O44": [6.18, 3.08, 9.66], "O45": [8.02, 11.68, 11.45], "O46": [12.71, 5.19, 3.24], "O47": [3.74, 9.72, 8.36], "O48": [10.08, 10.51, 5.04], "O49": [8.19, 8.41, 5.53], "O50": [3.61, -0.27, 5.23], "O51": [4.93, 5.98, 10.16], "O52": [11.24, 11.61, 2.31], "O53": [4.13, 9.05, 5.65], "O54": [0.99, 9.72, 8.24], "O55": [7.79, 3.27, 0.75], "O56": [0.81, 8.76, 5.38], "O57": [8.37, 9.17, 1.33], "O58": [9.26, 3.05, 3.93], "O59": [9.66, 4.15, 6.99], "O60": [2.84, 3.67, 8.86], "O61": [6.36, 1.2, 6.61], "O62": [0.34, 0.31, 9.21], "O63": [3.15, 6.08, 5.79], "O64": [12.26, -0.14, 5.5], "O65": [0.18, 1.83, 3.12], "O66": [6.65, 5.93, 0.74], "O67": [6.82, 10.91, 8.23], "O68": [5.76, 1.3, 12.34], "O69": [12.46, 2.97, 6.36], "O70": [11.65, 3.73, 9.54], "O71": [9.92, 6.11, 3.69], "O72": [10.47, 8.05, 7.76], "O73": [12.19, 3.25, 0.33], "O74": [6.25, 5.93, 3.83], "O75": [5.4, -0.7, 2.39], "O76": [9.75, 11.13, 8.1], "O77": [3.37, 2.08, 2.91], "O78": [2.57, 8.07, 10.4], "O79": [2.37, 11.26, 1.96], "O80": [3.37, 2.91, 5.96], "O81": [1.17, 6.3, 8.57], "O82": [11.95, 6.03, 6.03], "O83": [6.0, 8.74, 3.21], "O84": [3.52, 5.35, 2.78], "O85": [7.18, 8.46, 10.69], "O86": [1.92, 6.2, 12.65], "O87": [3.96, 0.41, 8.9], "O88": [8.23, 12.45, 3.33], "O89": [9.57, 5.42, 0.74], "O90": [2.79, 8.46, 2.81], "O91": [9.47, 1.61, 9.86], "O92": [2.41, 12.83, 11.41], "O93": [6.44, 10.93, 5.06], "O94": [6.06, 4.38, 6.74], "O95": [6.32, 7.57, 7.95], "O96": [8.83, 6.16, 9.56], "O97": [11.71, 8.67, 2.54], "O98": [3.4, 3.55, 11.76], "O99": [4.47, 8.76, 0.38], "O100": [9.95, 9.49, 10.46], "O101": [0.57, 10.22, 11.31], "O102": [11.13, 7.52, 11.95], "O103": [4.73, -1.43, 11.38], "O104": [9.4, 1.2, 6.42], "Ru105": [8.21, 11.82, 6.51]}}, "gap_in_hse06_ev": 4.92, "gap_in_r2scan_ev": 3.86, "levels": [{"charges": "+3/+2", "above_valence_edge_in_hse06_ev": 0.33, "below_conduction_edge_in_hse06_ev": 4.59, "above_valence_edge_in_r2scan_ev": -0.1}, {"charges": "+2/+1", "above_valence_edge_in_hse06_ev": 1.9, "below_conduction_edge_in_hse06_ev": 3.02, "above_valence_edge_in_r2scan_ev": 1.43}, {"charges": "+1/0", "above_valence_edge_in_hse06_ev": 2.56, "below_conduction_edge_in_hse06_ev": 2.36, "above_valence_edge_in_r2scan_ev": 1.78}, {"charges": "0/−1", "above_valence_edge_in_hse06_ev": 2.9, "below_conduction_edge_in_hse06_ev": 2.02, "above_valence_edge_in_r2scan_ev": 2.25}], "vertical_levels": [{"from_charge": "+3", "to_charge": "+2", "above_valence_edge_in_hse06_ev": 1.35, "below_conduction_edge_in_hse06_ev": 3.57}, {"from_charge": "+2", "to_charge": "+3", "above_valence_edge_in_hse06_ev": -0.49, "below_conduction_edge_in_hse06_ev": 5.42, "notes_on_hse06": ["Here it lies within the valence band."]}, {"from_charge": "+2", "to_charge": "+1", "above_valence_edge_in_hse06_ev": 2.79, "below_conduction_edge_in_hse06_ev": 2.13}, {"from_charge": "+1", "to_charge": "+2", "above_valence_edge_in_hse06_ev": 1.05, "below_conduction_edge_in_hse06_ev": 3.88}, {"from_charge": "+1", "to_charge": "0", "above_valence_edge_in_hse06_ev": 3.73, "below_conduction_edge_in_hse06_ev": 1.19}, {"from_charge": "0", "to_charge": "+1", "above_valence_edge_in_hse06_ev": 0.49, "below_conduction_edge_in_hse06_ev": 4.43}, {"from_charge": "0", "to_charge": "−1", "above_valence_edge_in_hse06_ev": 3.83, "below_conduction_edge_in_hse06_ev": 1.09}, {"from_charge": "−1", "to_charge": "0", "above_valence_edge_in_hse06_ev": 1.92, "below_conduction_edge_in_hse06_ev": 3.0}], "u_by_charge_in_hse06_ev": {"+2": 1.57, "+1": 0.66, "0": 0.34}, "states_in_hse06": [{"charge": "+3", "unpaired_electrons": 2, "carriers": "on or beside the defect", "lowest_of_the_charges_tried_at_fermi_levels": "below 0.33 eV", "formation_energy_in_r2scan_ev": 3.02, "correction_included_in_hse06_ev": 0.36, "bonds_of_the_added_Ru": "O at 1.83, O at 1.83, O at 1.87, O at 1.96, O at 1.96, O at 2.01 Å", "atoms_with_most_spin": [{"atom": "Ru105", "spin": 1.37}, {"atom": "O67", "spin": 0.12, "from_the_added_atom_angstrom": 2.0, "bonds": "Ru at 1.96, La at 2.40, La at 2.52, La at 2.60 Å"}, {"atom": "O104", "spin": 0.12, "from_the_added_atom_angstrom": 2.0, "bonds": "Ru at 1.96, La at 2.40, La at 2.48, La at 2.54 Å"}], "other_minima": [{"uncorrected_energy_over_this_in_hse06_ev": 0.05, "unpaired_electrons": 4, "carriers": "some trapped elsewhere in the film"}], "unpaired_electrons_tried_in_either_method": [0, 2, 4], "starts": {"HSE06": 2, "r²SCAN": 16}, "largest_force_ev_per_angstrom": 0.018, "relaxed_positions_of_atoms_that_moved_over_0.15_angstrom": {"La1": [5.92, 0.33, 10.32], "La2": [2.64, 10.91, 9.87], "La5": [9.94, 12.08, 9.94], "La7": [2.71, 5.49, 10.33], "La9": [10.47, 7.73, 5.49], "La10": [8.39, 8.96, 8.44], "La11": [3.62, 0.55, 1.23], "La14": [1.94, 1.25, 4.57], "La15": [4.55, 2.44, 7.81], "La17": [10.98, 2.01, 7.63], "La19": [10.52, 10.1, 0.53], "La21": [6.01, 0.58, 4.37], "La24": [6.8, 5.12, 8.77], "La25": [4.96, 11.15, 6.96], "La26": [12.64, 10.44, 3.55], "La27": [10.1, 3.39, 11.57], "La28": [5.17, 7.15, 2.1], "La30": [8.31, 9.94, 3.72], "La31": [2.69, 8.26, 7.1], "La32": [11.99, 1.1, 1.26], "La33": [2.04, 4.02, 1.55], "La34": [11.39, 6.66, 1.58], "La35": [10.71, 5.5, 8.43], "La36": [7.67, 1.23, 1.28], "La38": [5.15, 8.14, 9.99], "La40": [4.61, 4.19, 4.4], "La41": [2.15, 8.66, 0.42], "O42": [6.62, 15.18, 3.61], "O43": [10.14, 0.97, 12.22], "O44": [6.02, 2.91, 9.73], "O45": [7.91, 11.8, 11.36], "O46": [12.68, 5.43, 3.2], "O47": [4.08, 9.65, 8.46], "O48": [10.48, 10.0, 4.63], "O49": [8.23, 8.43, 5.76], "O50": [3.95, -0.23, 5.28], "O51": [5.1, 5.75, 10.21], "O52": [11.2, 11.75, 2.13], "O53": [4.32, 9.18, 5.71], "O54": [1.24, 9.71, 8.19], "O56": [1.02, 8.74, 5.36], "O60": [2.72, 3.58, 8.76], "O61": [6.4, 1.11, 6.89], "O62": [-0.45, -0.03, 8.66], "O64": [12.11, -0.08, 5.55], "O65": [0.03, 1.9, 3.09], "O66": [6.67, 5.97, 0.9], "O67": [6.98, 11.14, 8.25], "O69": [12.46, 2.95, 6.2], "O70": [11.48, 3.37, 9.47], "O72": [10.35, 7.83, 7.96], "O73": [12.12, 3.39, 0.25], "O76": [9.43, 11.05, 7.46], "O77": [3.19, 2.35, 2.81], "O78": [2.77, 7.86, 10.24], "O79": [2.38, 11.73, 2.49], "O81": [0.98, 6.07, 8.68], "O83": [6.12, 8.89, 3.48], "O84": [3.57, 5.5, 2.72], "O85": [7.38, 8.56, 10.61], "O86": [1.81, 6.06, 12.45], "O88": [8.29, 12.32, 3.04], "O91": [8.2, 0.93, 8.8], "O92": [2.26, 12.8, 11.37], "O93": [7.31, 11.33, 5.63], "O94": [6.01, 4.2, 6.79], "O95": [6.53, 7.37, 8.03], "O96": [8.88, 5.33, 9.99], "O97": [12.0, 8.86, 1.99], "O98": [3.3, 3.47, 11.63], "O99": [4.67, 8.71, 0.35], "O100": [10.23, 9.91, 10.14], "O101": [0.95, 9.84, 11.33], "O102": [10.89, 7.56, 11.73], "O103": [4.58, -1.29, 11.49], "O104": [9.09, 0.92, 6.31], "Ru105": [8.09, 12.24, 7.07]}}, {"charge": "+2", "unpaired_electrons": 3, "carriers": "on or beside the defect", "lowest_of_the_charges_tried_at_fermi_levels": "above 0.33 eV and below 1.90 eV", "formation_energy_in_r2scan_ev": 2.92, "correction_included_in_hse06_ev": 0.13, "bonds_of_the_added_Ru": "O at 1.91, O at 1.94, O at 1.95, O at 1.96, O at 1.98, O at 1.99 Å", "atoms_with_most_spin": [{"atom": "Ru105", "spin": 2.09}, {"atom": "O91", "spin": 0.21, "from_the_added_atom_angstrom": 1.9, "bonds": "Ru at 1.91, La at 2.36, La at 2.90, La at 2.90 Å"}, {"atom": "O93", "spin": 0.14, "from_the_added_atom_angstrom": 2.0, "bonds": "Ru at 1.99, La at 2.45, La at 2.46, La at 2.65 Å"}, {"atom": "O76", "spin": 0.14, "from_the_added_atom_angstrom": 1.9, "bonds": "Ru at 1.94, La at 2.35, La at 2.51, La at 2.65 Å"}], "unpaired_electrons_tried_in_either_method": [1, 3], "starts": {"HSE06": 1, "r²SCAN": 10}, "largest_force_ev_per_angstrom": 0.021, "relaxed_positions_of_atoms_that_moved_over_0.15_angstrom": {"La1": [6.01, 0.35, 10.33], "La2": [2.66, 10.96, 9.86], "La5": [10.04, 12.08, 9.98], "La7": [2.71, 5.41, 10.37], "La8": [1.34, 2.05, 10.13], "La9": [10.48, 7.69, 5.48], "La10": [8.44, 9.04, 8.45], "La11": [3.66, 0.56, 1.24], "La14": [1.95, 1.22, 4.61], "La15": [4.54, 2.41, 7.86], "La17": [10.89, 1.96, 7.69], "La19": [10.52, 10.09, 0.55], "La21": [6.06, 0.52, 4.42], "La24": [6.8, 5.12, 8.76], "La25": [5.03, 11.12, 6.97], "La27": [10.06, 3.4, 11.57], "La28": [5.16, 7.13, 2.12], "La30": [8.3, 9.94, 3.8], "La31": [2.69, 8.25, 7.14], "La32": [12.01, 1.12, 1.27], "La33": [2.05, 3.99, 1.55], "La34": [11.4, 6.64, 1.58], "La35": [10.68, 5.51, 8.43], "La38": [5.16, 8.12, 9.99], "La40": [4.6, 4.14, 4.42], "La41": [2.17, 8.64, 0.41], "O42": [6.61, 15.15, 3.64], "O43": [10.15, 1.0, 12.29], "O44": [6.03, 2.9, 9.72], "O46": [12.68, 5.41, 3.21], "O47": [4.08, 9.64, 8.48], "O48": [10.51, 9.97, 4.66], "O49": [8.26, 8.36, 5.75], "O50": [3.96, -0.25, 5.31], "O51": [5.11, 5.74, 10.19], "O52": [11.25, 11.75, 2.13], "O53": [4.32, 9.14, 5.73], "O54": [1.22, 9.73, 8.2], "O56": [1.01, 8.73, 5.39], "O60": [2.64, 3.47, 8.82], "O61": [6.42, 1.12, 6.94], "O62": [-0.11, 0.31, 9.02], "O64": [12.1, -0.11, 5.57], "O66": [6.68, 6.0, 0.92], "O67": [7.04, 11.19, 8.28], "O70": [11.38, 3.43, 9.45], "O72": [10.39, 7.87, 7.95], "O73": [12.1, 3.39, 0.2], "O76": [9.57, 11.11, 7.56], "O77": [3.19, 2.35, 2.85], "O78": [2.78, 7.8, 10.23], "O79": [2.4, 11.73, 2.53], "O81": [0.96, 6.03, 8.7], "O83": [6.12, 8.85, 3.5], "O84": [3.56, 5.5, 2.77], "O85": [7.39, 8.58, 10.61], "O86": [1.8, 6.05, 12.46], "O88": [8.34, 12.31, 3.03], "O91": [8.44, 0.96, 8.89], "O93": [7.29, 11.27, 5.6], "O94": [5.98, 4.21, 6.79], "O95": [6.54, 7.38, 8.03], "O96": [8.86, 5.34, 10.01], "O97": [12.0, 8.85, 2.0], "O99": [4.68, 8.69, 0.35], "O100": [10.26, 9.88, 10.18], "O101": [0.99, 9.82, 11.34], "O102": [10.9, 7.55, 11.75], "O103": [4.62, -1.27, 11.51], "O104": [9.07, 0.97, 6.27], "Ru105": [8.12, 12.3, 7.09]}}, {"charge": "+1", "unpaired_electrons": 2, "carriers": "on or beside the defect", "lowest_of_the_charges_tried_at_fermi_levels": "above 1.90 eV and below 2.56 eV", "formation_energy_in_r2scan_ev": 4.35, "correction_included_in_hse06_ev": -0.01, "bonds_of_the_added_Ru": "O at 1.92, O at 2.01, O at 2.01, O at 2.03, O at 2.05, O at 2.08 Å", "atoms_with_most_spin": [{"atom": "Ru105", "spin": 1.51}, {"atom": "O91", "spin": 0.2, "from_the_added_atom_angstrom": 1.9, "bonds": "Ru at 1.92, La at 2.34, La at 2.85, La at 2.87 Å"}, {"atom": "O93", "spin": 0.13, "from_the_added_atom_angstrom": 2.0, "bonds": "Ru at 2.01, La at 2.42, La at 2.45, La at 2.61 Å"}], "other_minima": [{"uncorrected_energy_over_this_in_hse06_ev": 0.85, "unpaired_electrons": 4}], "unpaired_electrons_tried_in_either_method": [0, 2, 4], "starts": {"HSE06": 2, "r²SCAN": 14}, "largest_force_ev_per_angstrom": 0.022, "relaxed_positions_of_atoms_that_moved_over_0.15_angstrom": {"La1": [6.04, 0.33, 10.29], "La2": [2.66, 10.97, 9.84], "La5": [10.04, 12.06, 9.97], "La7": [2.72, 5.41, 10.37], "La8": [1.34, 2.05, 10.13], "La9": [10.48, 7.69, 5.48], "La10": [8.44, 9.08, 8.45], "La11": [3.67, 0.55, 1.22], "La14": [1.95, 1.22, 4.6], "La15": [4.56, 2.41, 7.84], "La17": [10.86, 1.96, 7.7], "La19": [10.51, 10.08, 0.56], "La21": [6.06, 0.54, 4.44], "La24": [6.79, 5.14, 8.75], "La25": [5.07, 11.13, 6.97], "La27": [10.07, 3.39, 11.58], "La28": [5.16, 7.13, 2.11], "La30": [8.29, 9.94, 3.82], "La31": [2.69, 8.27, 7.13], "La32": [12.02, 1.11, 1.27], "La33": [2.05, 3.98, 1.54], "La34": [11.4, 6.63, 1.58], "La35": [10.68, 5.51, 8.43], "La38": [5.15, 8.14, 9.98], "La40": [4.61, 4.14, 4.41], "La41": [2.17, 8.64, 0.4], "O42": [6.62, 15.17, 3.62], "O43": [10.15, 1.01, 12.3], "O44": [6.04, 2.92, 9.7], "O46": [12.69, 5.4, 3.21], "O47": [4.06, 9.65, 8.47], "O48": [10.51, 9.97, 4.66], "O49": [8.26, 8.34, 5.73], "O50": [3.95, -0.25, 5.29], "O51": [5.11, 5.76, 10.18], "O52": [11.25, 11.74, 2.13], "O53": [4.32, 9.14, 5.73], "O54": [1.21, 9.73, 8.19], "O56": [1.01, 8.71, 5.38], "O60": [2.63, 3.48, 8.82], "O61": [6.36, 1.17, 6.85], "O62": [-0.08, 0.32, 9.03], "O66": [6.68, 5.99, 0.91], "O67": [7.01, 11.12, 8.34], "O70": [11.38, 3.44, 9.47], "O72": [10.4, 7.87, 7.94], "O73": [12.11, 3.39, 0.2], "O76": [9.62, 11.08, 7.63], "O77": [3.2, 2.34, 2.84], "O78": [2.78, 7.8, 10.23], "O79": [2.4, 11.72, 2.51], "O81": [0.96, 6.03, 8.7], "O82": [11.93, 5.89, 6.09], "O83": [6.12, 8.84, 3.49], "O85": [7.39, 8.56, 10.62], "O86": [1.81, 6.04, 12.46], "O88": [8.34, 12.31, 3.02], "O91": [8.47, 0.96, 8.89], "O93": [7.28, 11.26, 5.59], "O94": [5.98, 4.24, 6.78], "O95": [6.52, 7.39, 8.02], "O96": [8.86, 5.35, 10.01], "O97": [12.01, 8.83, 2.0], "O99": [4.67, 8.69, 0.35], "O100": [10.26, 9.86, 10.23], "O101": [1.0, 9.83, 11.34], "O102": [10.91, 7.53, 11.75], "O103": [4.62, -1.29, 11.49], "O104": [9.12, 1.02, 6.24], "Ru105": [8.12, 12.3, 7.09]}}, {"charge": "0", "unpaired_electrons": 3, "carriers": "on or beside the defect", "lowest_of_the_charges_tried_at_fermi_levels": "above 2.56 eV and below 2.90 eV", "formation_energy_in_r2scan_ev": 6.14, "bonds_of_the_added_Ru": "O at 1.93, O at 1.95, O at 1.96, O at 1.98 Å", "atoms_with_most_spin": [{"atom": "Ru105", "spin": 2.34}, {"atom": "O67", "spin": 0.16, "from_the_added_atom_angstrom": 2.0, "bonds": "Ru at 1.95, La at 2.43, La at 2.48, La at 2.61 Å"}, {"atom": "O61", "spin": 0.15, "from_the_added_atom_angstrom": 2.0, "bonds": "Ru at 1.98, La at 2.52, La at 2.57, La at 2.59, La at 2.96 Å"}, {"atom": "O76", "spin": 0.15, "from_the_added_atom_angstrom": 1.9, "bonds": "Ru at 1.93, La at 2.34, La at 2.48, La at 2.67 Å"}], "unpaired_electrons_tried_in_either_method": [1, 3, 5], "starts": {"HSE06": 1, "r²SCAN": 14}, "largest_force_ev_per_angstrom": 0.026, "relaxed_positions_of_atoms_that_moved_over_0.15_angstrom": {"La21": [5.81, 0.58, 4.4], "La30": [8.09, 9.98, 3.8], "La39": [-0.52, 10.44, 6.55], "O42": [6.61, 15.21, 3.71], "O48": [10.37, 10.07, 4.74], "O61": [6.44, 1.02, 6.79], "O64": [12.15, -0.21, 5.58], "O65": [0.0, 1.76, 3.24], "O67": [6.95, 11.1, 8.14], "O76": [9.58, 11.31, 7.97], "O77": [3.08, 2.07, 2.8], "O93": [6.34, 10.83, 4.97], "O97": [11.94, 8.75, 2.18], "O100": [10.02, 9.64, 10.29], "O102": [10.98, 7.53, 11.85], "O104": [9.21, 1.04, 6.56], "Ru105": [8.14, 12.31, 7.16]}}, {"charge": "−1", "unpaired_electrons": 2, "carriers": "on or beside the defect", "lowest_of_the_charges_tried_at_fermi_levels": "above 2.90 eV", "formation_energy_in_r2scan_ev": 8.39, "correction_included_in_hse06_ev": 0.11, "bonds_of_the_added_Ru": "O at 2.00, O at 2.03, O at 2.05, O at 2.07 Å", "atoms_with_most_spin": [{"atom": "Ru105", "spin": 1.72}], "unpaired_electrons_tried_in_either_method": [0, 2, 4], "starts": {"HSE06": 1, "r²SCAN": 11}, "largest_force_ev_per_angstrom": 0.026, "relaxed_positions_of_atoms_that_moved_over_0.15_angstrom": {"La10": [8.41, 9.13, 8.58], "La18": [7.87, 2.95, 6.03], "La21": [5.8, 0.59, 4.4], "La30": [8.1, 10.01, 3.81], "La39": [-0.53, 10.51, 6.54], "O42": [6.61, 15.24, 3.7], "O48": [10.4, 10.09, 4.74], "O56": [0.87, 8.63, 5.33], "O58": [9.21, 3.03, 4.08], "O61": [6.33, 1.03, 6.74], "O65": [-0.01, 1.78, 3.23], "O67": [6.88, 11.06, 8.2], "O76": [9.64, 11.31, 8.0], "O77": [3.05, 2.04, 2.76], "O82": [11.88, 5.91, 6.11], "O93": [6.33, 10.83, 4.95], "O96": [8.79, 5.84, 9.71], "O97": [11.95, 8.77, 2.15], "O100": [10.04, 9.67, 10.32], "O101": [0.67, 10.11, 11.28], "O102": [10.97, 7.52, 11.84], "O104": [9.29, 1.03, 6.52], "Ru105": [8.13, 12.32, 7.17]}}]}